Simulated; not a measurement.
{"formula": "SrCaTe2", "space_group": "P4/mmm", "property": "Bader charges", "method": {"name": "r²SCAN+rVV10, with Bader's analysis of the density", "program": "our DFT code", "known_error": "In our tests on over 100 crystals, our DFT code's and VASP's mean charges of an element differed by 0.01 e in the median, and by about 0.3 e at most, in perchlorates, where our DFT code's match a calculation with all the electrons."}, "notes": ["A Bader charge is not an oxidation state: in a salt it's usually smaller, and in an alloy it also counts how the atoms share the space.", "Our own script averages the atoms' charges, and gives any maximum of the density on a bond between two like atoms of a non-metal or metalloid to those atoms.", "The values leave out spin–orbit coupling.", "The remaining notes are on the crystal's structure and ground state.", "The gap in r²SCAN+rVV10 is typically 20 to 30% too narrow, by our tests.", "With spin–orbit coupling a gap in r²SCAN+rVV10 is usually too narrow, so it needn't be nearer the real one than the gap without."], "caution": "The crystal's structure or ground state is in some doubt; see the notes after the results.", "values": {"mean_charges_e": {"Sr": 1.46, "Ca": 1.5, "Te": -1.48}, "mean_basin_volumes_Å3": {"Sr": 19.7, "Ca": 15.6, "Te": 51.6}}, "structure": {"cell": {"a": 4.609, "c": 6.517}, "sites": [["Sr", "1a", 0, 0, 0], ["Ca", "1d", 0.5, 0.5, 0.5], ["Te", "1b", 0, 0, 0.5], ["Te", "1c", 0.5, 0.5, 0]], "relaxed_in": "r²SCAN+rVV10", "starting_structure": "a calculated one from the Alexandria database"}, "ground_state": {"method": "r²SCAN+rVV10", "program": "our DFT code", "energy_above_hull_meV_per_atom": 22, "magnetic_order": "none"}, "notes_on_the_results": {"notes": ["The remaining notes are on the crystal's structure and ground state.", "Another structure of this formula, one from Alexandria in space group R-3m, lies 16 meV per atom below the crystal."]}, "run_times": {"this_property": ["Our DFT code, r²SCAN+rVV10 single point with Bader charges (4 atoms, 256 k-points): 7 s on 4 vCPUs (AMD EPYC)."]}}